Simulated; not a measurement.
{"formula": "NH4Y(SO4)2·H2O", "space_group": "P2_1/c", "property": "electric field gradients and quadrupole couplings", "method": {"name": "r²SCAN", "program": "dft", "known_error": "In our tests on 74 crystals, 83 quadrupole couplings of various elements lay typically 10% from the measured ones, and within 25% four times in five, though small ones can be far off."}, "notes": ["The gradients are for atoms at rest. Vzz is the tensor's principal value of largest size. A coupling is the size of eQVzz/h, for the isotope's tabulated quadrupole moment Q (Stone, IAEA, INDC(NDS)-0833, 2021). A site's number counts its element's sites in the structure's order.", "Our tests had no ²H, and no ¹⁴N in a molecule. Where water or a CH₃, NH₃ or NH₄ group turns, a measured coupling is an average, and can be far smaller.", "The remaining notes are on the crystal's structure and ground state.", "The gap in r²SCAN is typically 20 to 30% too narrow, by our tests."], "structure": {"cell": {"a": 10.199, "b": 8.357, "c": 10.286, "beta": 119.42}, "sites": [["N", "4e", 0.2076, 0.1684, 0.1769], ["H", "4e", 0.1002, 0.1723, 0.1606], ["H", "4e", 0.232, 0.0578, 0.1519], ["H", "4e", 0.2829, 0.1988, 0.2863], ["H", "4e", 0.2168, 0.2521, 0.1097], ["H", "4e", 0.3117, 0.5238, 0.4689], ["H", "4e", 0.4373, 0.5584, 0.6293], ["Y", "4e", 0.2551, 0.6386, 0.0379], ["S", "4e", 0.0584, 0.6362, 0.1838], ["S", "4e", 0.494, 0.2063, 0.5985], ["O", "4e", 0.074, 0.7423, 0.5863], ["O", "4e", 0.079, 0.7119, 0.3224], ["O", "4e", 0.0948, 0.066, 0.394], ["O", "4e", 0.1744, 0.514, 0.214], ["O", "4e", 0.3335, 0.5851, 0.5578], ["O", "4e", 0.3765, 0.6233, 0.9001], ["O", "4e", 0.4017, 0.0893, 0.6266], ["O", "4e", 0.4033, 0.2093, 0.9577], ["O", "4e", 0.4476, 0.678, 0.2763]], "relaxed_in": "r²SCAN", "starting_structure": "a measured one from the Crystallography Open Database"}, "values": {"sites": {"N": {"Vzz_1e21_V_per_m2": -0.94, "asymmetry": 0.6, "Vzz_axis": "at 78° to the line to its nearest atom, an H", "isotope": "14N", "quadrupole_coupling_size_MHz": 0.467, "highest_NQR_line_MHz": 0.419}, "H1": {"Vzz_1e21_V_per_m2": 2.99, "asymmetry": 0.02, "isotope": "2H", "quadrupole_coupling_size_MHz": 0.206, "highest_NQR_line_MHz": 0.156}, "H2": {"Vzz_1e21_V_per_m2": 3.14, "asymmetry": 0.0, "isotope": "2H", "quadrupole_coupling_size_MHz": 0.217, "highest_NQR_line_MHz": 0.163}, "H3": {"Vzz_1e21_V_per_m2": 2.59, "asymmetry": 0.0, "isotope": "2H", "quadrupole_coupling_size_MHz": 0.179, "highest_NQR_line_MHz": 0.135}, "H4": {"Vzz_1e21_V_per_m2": 3.26, "asymmetry": 0.02, "isotope": "2H", "quadrupole_coupling_size_MHz": 0.225, "highest_NQR_line_MHz": 0.17}, "H5": {"Vzz_1e21_V_per_m2": 3.81, "asymmetry": 0.1, "isotope": "2H", "quadrupole_coupling_size_MHz": 0.263, "highest_NQR_line_MHz": 0.204}, "H6": {"Vzz_1e21_V_per_m2": 3.82, "asymmetry": 0.13, "isotope": "2H", "quadrupole_coupling_size_MHz": 0.264, "highest_NQR_line_MHz": 0.207}, "Y": {"Vzz_1e21_V_per_m2": -2.48, "asymmetry": 0.68}, "S1": {"Vzz_1e21_V_per_m2": -0.8, "asymmetry": 0.24, "isotope": "33S", "quadrupole_coupling_size_MHz": 1.35, "highest_NQR_line_MHz": 0.68}, "S2": {"Vzz_1e21_V_per_m2": -1.7, "asymmetry": 0.35, "isotope": "33S", "quadrupole_coupling_size_MHz": 2.84, "highest_NQR_line_MHz": 1.45}, "O1": {"Vzz_1e21_V_per_m2": 12.9, "asymmetry": 0.09, "isotope": "17O", "quadrupole_coupling_size_MHz": 7.96, "highest_NQR_line_MHz": 2.38}, "O2": {"Vzz_1e21_V_per_m2": 13.7, "asymmetry": 0.07, "isotope": "17O", "quadrupole_coupling_size_MHz": 8.46, "highest_NQR_line_MHz": 2.53}, "O3": {"Vzz_1e21_V_per_m2": 13.9, "asymmetry": 0.02, "isotope": "17O", "quadrupole_coupling_size_MHz": 8.58, "highest_NQR_line_MHz": 2.57}, "O4": {"Vzz_1e21_V_per_m2": 12.7, "asymmetry": 0.19, "isotope": "17O", "quadrupole_coupling_size_MHz": 7.85, "highest_NQR_line_MHz": 2.34}, "O5": {"Vzz_1e21_V_per_m2": -14.1, "asymmetry": 0.75, "isotope": "17O", "quadrupole_coupling_size_MHz": 8.71, "highest_NQR_line_MHz": 2.4}, "O6": {"Vzz_1e21_V_per_m2": 13.8, "asymmetry": 0.12, "isotope": "17O", "quadrupole_coupling_size_MHz": 8.57, "highest_NQR_line_MHz": 2.56}, "O7": {"Vzz_1e21_V_per_m2": 13.8, "asymmetry": 0.02, "isotope": "17O", "quadrupole_coupling_size_MHz": 8.53, "highest_NQR_line_MHz": 2.56}, "O8": {"Vzz_1e21_V_per_m2": 13.1, "asymmetry": 0.11, "isotope": "17O", "quadrupole_coupling_size_MHz": 8.08, "highest_NQR_line_MHz": 2.42}, "O9": {"Vzz_1e21_V_per_m2": 13.6, "asymmetry": 0.1, "isotope": "17O", "quadrupole_coupling_size_MHz": 8.43, "highest_NQR_line_MHz": 2.52}}}, "ground_state": {"method": "r²SCAN", "program": "dft", "energy_above_hull_meV_per_atom": 0, "magnetic_order": "none"}, "notes_on_the_results": {"notes": ["By Löwdin's projections, N's p orbital along the axis of Vzz holds 1.43 electrons, and the two across it 1.40 each on average. These counts move charge from anions to cations, so they compare only between sites with like neighbours, and to about 0.03 electron. In our tests an imbalance of under 0.2 electron followed the gradient poorly."]}, "run_times": {"this_property": ["r²SCAN single point with electric field gradients (76 atoms, 60 k-points): 31 s on 16 vCPUs (AMD EPYC).", "r²SCAN single point (76 atoms, 60 k-points): 46 s on 16 vCPUs (AMD EPYC).", "Together these used 21 vCPU-minutes."]}}